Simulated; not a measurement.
{"formula": "PtSO4", "space_group": "C2/c", "property": "orbital make-up of the electronic states", "method": {"name": "r²SCAN, with Löwdin's projections of the states", "program": "our DFT code", "known_error": "In our tests on 61 crystals, our DFT code and VASP agreed within 0.05 eV on a centre and 1 point on a share nine times in ten, but another choice of orbitals often changes a share by 10 to 60% of itself, and typically moves a centre by 0.1 eV, or by 0.3 for an early metal's d and 0.7 for a metal's p."}, "notes": ["Our DFT code projects the states on free atoms' orbitals, made orthogonal by Löwdin's method, and our own script averages over energy, so counts and shares are approximate.", "A shell's centre is the mean energy of the middle 80% of its filled states, over all its element's atoms, and its marks are the means around their 10% and 90% points. Its count includes its share of the bonds, so a formally empty shell has one too.", "What a shell has below the lowest energy that is counted, as in the 2s bands of N, O and F, is left out, so its count can be short.", "Energies are from the valence-band top, and states are counted down to −12 eV. A shell may have gaps between its marks, so its centre is a mean and needn't be a level. Weight in a distant band can pull a mark far out, and the centre too.", "The shares of the highest filled and the lowest empty state are means over any states that are degenerate with them. Those within 0.3 eV can differ, since a flatter band nearby can outweigh that state.", "The rest of the states lies in shells that aren't named, such as most elements' outer s, or in no orbital, as between the atoms. Most metals' empty p shells aren't projected on, so their neighbours' counts and shares take in part of that weight.", "These states are calculated without spin–orbit coupling, which would split Pt 5d.", "The remaining notes are on the crystal's structure and ground state.", "In our tests on compounds of Rh, Ir, Pd, Pt or Au with oxygen or a halogen, the gap in r²SCAN was typically 30 to 50% narrower than HSE06's, which may itself be too wide.", "With spin–orbit coupling a gap in r²SCAN is usually too narrow, so it needn't be nearer the real one than the gap without."], "caution": "The crystal's structure or ground state is in some doubt; see the notes after the results.", "values": {"filled_shells": {"Pt 5d": {"electrons_per_atom": 8.4, "centre_eV": -1.36, "lower_mark_eV": -6.3, "upper_mark_eV": -0.3}, "S 3p": {"electrons_per_atom": 1.2, "centre_eV": -8.28, "lower_mark_eV": -9.4, "upper_mark_eV": -4.0}, "O 2p": {"electrons_per_atom": 4.8, "centre_eV": -5.16, "lower_mark_eV": -9.3, "upper_mark_eV": -2.2}}, "shares_within_0.3_eV_of_the_valence_band_top_percent": {"Pt 5d": 73, "O 2p": 19, "the rest": 8}, "shares_within_0.3_eV_of_the_conduction_band_bottom_percent": {"Pt 5d": 58, "O 2p": 24, "S 3p": 5, "the rest": 13}, "shares_of_the_highest_filled_state_percent": {"Pt 5d": 72, "O 2p": 16, "the rest": 11}, "shares_of_the_lowest_empty_state_percent": {"Pt 5d": 59, "O 2p": 21, "S 3p": 7, "the rest": 13}}, "structure": {"cell": {"a": 6.806, "b": 7.09, "c": 7.468, "beta": 107.97}, "sites": [["Pt", "4c", 0.25, 0.25, 0], ["S", "4e", 0, 0.073, 0.25], ["O", "8f", 0.0041, 0.1915, 0.0873], ["O", "8f", 0.1921, 0.0419, 0.8054]], "relaxed_in": "r²SCAN", "starting_structure": "a calculated one, made by putting other elements into a structure from the Materials Project or the Crystallography Open Database and relaxing it with the learned potential PET-OMat"}, "ground_state": {"method": "r²SCAN", "program": "our DFT code", "energy_above_hull_meV_per_atom": 25, "magnetic_order": "none"}, "notes_on_the_results": {"notes": ["The remaining notes are on the crystal's structure and ground state.", "The crystal lies 25 meV per atom above another structure of this formula, one from OQMD in space group P4_2/m."]}, "run_times": {"this_property": ["Our DFT code, r²SCAN single point with density of states (12 atoms, 144 k-points, 1,152-point k-mesh for the density of states): 20 s on 16 vCPUs (AMD EPYC)."]}}